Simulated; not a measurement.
{"formula": "MoRhPt", "space_group": "I4mm", "property": "relaxed structure and formation energy", "method": {"name": "r²SCAN", "program": "dft", "known_error": "On alloys and other crystals with few anions or none in our tests, it missed measured formation enthalpies by 0.05 eV per atom and volumes by 1.5% on average. Its competing phases and elements may have used any of our builds. Put on one zero, their energies agreed within 0.13 meV per atom in nine of ten, but about one magnetic run in fifty ended in another state."}, "notes": ["A learned potential took the relaxation's first steps, and DFT finished it. No distortion of lower symmetry was looked for, except any that an order of spins or orbitals brings, so the crystal may be unstable against one.", "The values with spin–orbit coupling rest on a further run, with no atom moved. All the others leave it out.", "The hull is built from a list of measured and predicted phases of these elements, in the same method. Most of those were relaxed by a learned potential and then loosely by DFT, which in a few left the potential's cell as it was.", "In our tests the cohesive energies of 22 transition metals missed by 0.4 eV per atom on average, and a compound carries its elements' errors in proportion.", "The states at the Fermi level are averaged over about 0.1 eV.", "The formation energy is relative to bcc Mo, fcc Rh and fcc Pt."], "values": {"formation_energy_eV_per_atom": -0.278, "energy_above_hull_meV_per_atom": 44, "cohesive_energy_eV_per_atom": 5.86, "band_gap_eV": 0.0, "states_at_fermi_level_per_eV_per_atom": 0.71, "unenhanced_sommerfeld_coefficient_mJ_per_K2_per_mol_of_atoms": 1.68, "density_g_per_cm3": 14.8, "volume_Å3_per_atom": 14.73, "magnetic_order": "none", "formation_energy_with_spin_orbit_eV_per_atom": -0.272, "band_gap_with_spin_orbit_eV": 0.0, "states_at_fermi_level_with_spin_orbit_per_eV_per_atom": 0.72, "dimensions_of_bonding": 3, "is_polar": true, "nearest_neighbours_Å": {"Mo–Rh": 2.66, "Pt–Pt": 2.74}, "neighbours": {"Mo": "4 Rh at 2.66 Å, 4 Mo at 2.74 Å and 4 Pt at 2.76 Å [cuboctahedron]", "Rh": "4 Mo at 2.66 Å, 4 Rh at 2.74 Å and 4 Pt at 2.85 Å [cuboctahedron]", "Pt": "4 Pt at 2.74 Å, 4 Mo at 2.76 Å and 4 Rh at 2.85 Å [cuboctahedron]"}, "lowest_mixture_of_other_formulas": [{"formula": "MoRh3", "space_group": "P6_3/mmc", "share_of_atoms": 0.444, "formation_energy_eV_per_atom": -0.262, "structure_is_from": "the Materials Project"}, {"formula": "MoPt2", "space_group": "Immm", "share_of_atoms": 0.333, "formation_energy_eV_per_atom": -0.387, "structure_is_from": "the Materials Project"}, {"formula": "MoPt", "space_group": "Pmma", "share_of_atoms": 0.222, "formation_energy_eV_per_atom": -0.348, "structure_is_from": "the Materials Project"}], "energy_above_that_mixture_meV_per_atom": 44}, "structure": {"cell": {"a": 2.743, "c": 11.748}, "sites": [["Mo", "2a", 0, 0, 0], ["Rh", "2a", 0, 0, 0.3446], ["Pt", "2a", 0, 0, 0.6674]], "relaxed_in": "r²SCAN", "before_relaxation": {"source": "a calculated one from the Alexandria database", "space_group": "I4mm", "cell": {"a": 2.756, "c": 11.906}, "sites": [["Mo", "2a", 0, 0, 0], ["Rh", "2a", 0, 0, 0.3426], ["Pt", "2a", 0, 0, 0.6664]]}}, "notes_on_the_results": {"notes": ["Another structure of this formula, one from Alexandria in space group Imm2, lies 43 meV per atom below the crystal. That structure has a formation energy of −0.321 eV per atom and 14.7 Å³ per atom, and is listed with 3 atoms in its primitive cell. On its own mesh of k-points, that structure's gap is zero in r²SCAN.", "No lower state came from starting with parallel or opposed spins."]}, "run_times": {"relaxation_and_ground_state": ["The learned potential PET-MAD, first guess at the structure, which DFT may not use (3 atoms): 11 s on 4 vCPUs (AMD EPYC).", "r²SCAN single point, 14 runs: from 4 s (3 atoms, 800 k-points, light settings) to 25 s (6 atoms, 400 k-points, spin-polarised, light settings) on 4 vCPUs, summing to 2.5 min.", "r²SCAN relaxation (3 atoms, 800 k-points, 5 steps): 7 s on 4 vCPUs (AMD EPYC).", "r²SCAN relaxation (3 atoms, 4,608 k-points, 5 steps): 7 s on 16 vCPUs (AMD EPYC).", "r²SCAN single point with band energies (3 atoms, 1,125 k-points, bands at 387 k-points): 14 s on 4 vCPUs (Intel Xeon).", "r²SCAN single point with density of states (3 atoms, 3,087 k-points): 10 s on 4 vCPUs (AMD EPYC).", "r²SCAN+SOC single point with density of states (3 atoms, 3,087 k-points): 24 s on 16 vCPUs (AMD EPYC).", "Together these used 21 vCPU-minutes."]}}